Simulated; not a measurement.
{"reaction": "BiCl3 → BiCl2 + Cl", "what": "Loss of Cl from bismuth trichloride as a radical, in the gas", "about": "Each species is calculated as one uncharged molecule in vacuum, in its lowest form found, whatever its form in a real solid, liquid or vapour. Molecules are chosen to fill series, and some have never been made.", "series": ["Loss of Cl from MCl3 as a radical, in the gas", "Loss of X from BiCl2X as a radical, in the gas", "Loss of X from BiX3 as a radical, in the gas", "Loss of Cl from BiClZ2 as a radical, in the gas", "Loss of Cl from BiClₙ as a radical, in the gas"], "method": {"program": "The DFT code, in Gaussian basis sets, with all electrons and scalar relativity (X2C).", "structures": "Shapes, conformers and spins were searched with the learned potential OrbMol-v2. The lowest few of each spin were then relaxed in PBE0-D3(BJ), which also gave the harmonic vibrations. That used x2c-TZVPPall on C and H, and the energies' basis on other atoms.", "energies": "Single points on those structures, each with a search for lower electronic states, in x2c-TZVPPall (quadruple zeta from K on) with added diffuse functions, and with no counterpoise correction. Open shells are unrestricted, and so is a singlet where that lowers it. Each species has the spin that is lowest in ωB97M-V, which is the main method. ωB97M(2) is a double hybrid.", "CCSD(T)": "On restricted Hartree–Fock orbitals, in x2c-TZVPPall, plus MP2's change on going to x2c-QZVPPall with added diffuse functions. Hf to Hg instead have cc-pwCVTZ-PP and cc-pwCVQZ-PP, with core potentials. The valence is correlated, with any shells just under it, and the rest is frozen. It isn't extrapolated to a complete basis.", "thermal_terms": "An ideal gas at 1 bar, of rigid rotors with PBE0-D3(BJ)'s unscaled harmonic vibrations. The entropy of modes under about 100 cm⁻¹ is damped by Grimme's formula. Only one conformer counts, so entropies and free energies of floppy molecules are rough. All the methods share these terms, and the spin–orbit shift.", "charges_and_bond_orders": "Intrinsic charges and spin populations come from the DFT code's own form of intrinsic atomic orbitals, and bond orders are Wiberg–Mayer indices in similar orbitals.", "spin_orbit_coupling": "Its shift is that of self-consistent two-component PBE0, in a triple-zeta basis with spin–orbit core potentials on heavy atoms. A light degenerate radical has its first-order lowering instead, and a free F, Cl or Br atom has its hydride's shift plus that lowering (an atom's from the DFT code's built-in PBE atom)."}, "check_against_measurements": "This reaction counts as unchecked, as the check had too few cases like it. On 36 measured main-group bond enthalpies (nearly all to H, halogens or alkyls, and none of them to Ga or In), ωB97M-V is off by a mean of 10 kJ/mol (3.1%), and passes the marks that were set beforehand.", "check_of_the_search": "Of 139 random reactions that were searched again, with 2.5 times the effort and other random starts, 0 of 263 species and 2 of 32 saddles came out over 4 kJ/mol lower. The largest fall in a barrier was 41 kJ/mol (13%). The reaction enthalpies moved by a mean of 0.1 kJ/mol (0.04%). That leaves out 1 whose repeat hadn't ended.", "products_less_reactants": {"enthalpy_at_298_K_kJ_per_mol": {"ωB97M-V": 295.3, "PBE0-D3(BJ)": 300.4, "r²SCAN-D4": 304.6, "ωB97M(2)": 296.7, "CCSD(T)": 291.1}, "agreement": "The 5 values agree on its sign. They span 13 kJ/mol, or 5% of ωB97M-V's.", "its_parts_kJ_per_mol": {"ωB97M-V electronic energy": 321.7, "spin–orbit shift": -24.6, "PBE0-D3(BJ) zero-point energy": -3.3, "heating to 298 K": 1.5}, "PBE0-D3(BJ)_entropy_at_298_K_J_per_mol_K": 136, "ωB97M-V_Gibbs_energy_at_1_bar_kJ_per_mol": {"298 K": 255, "500 K": 227, "700 K": 199}, "D3(BJ)_dispersion's_part_of_PBE0's_value_kJ_per_mol": 6.5}, "the_broken_bond_in_PBE0-D3(BJ)": {"ligand": "Cl", "distances_Å": {"Bi–Cl": 2.423}, "bond_order": 0.85, "relaxed_force_constant_N_per_m": 201, "ligand's_intrinsic_charge_e": -0.38, "ligand's_Bader_charge_e": -0.52, "electronic_energy_to_part_the_unrelaxed_fragments_kJ_per_mol": 326, "their_relaxation_afterwards_kJ_per_mol": {"the rest": 0, "the ligand": 0}}, "ceilings_on_the_rate": {"method": "A rough ceiling, as no path was searched: the equilibrium constant, times the rate at which the two products would rejoin if every collision of hard spheres 5 Å across did so, and at most kT/h. A barrier to rejoining, a change of spin or the need to line up makes the real rate lower, perhaps by powers of ten. It's the forward rate alone, in the high-pressure limit, so a small molecule at a reactor's pressure can be far slower, and a surface far faster. The rates aren't checked against measurements, and an error of 10 kJ/mol changes one 8-fold at 300 °C. The methods share their entropies, whose error can be tenfold too, and isn't in the spread.", "200 °C": {"log10_of_the_rate_per_s": {"ωB97M-V": -15.6, "PBE0-D3(BJ)": -16.2, "r²SCAN-D4": -16.6, "ωB97M(2)": -15.8, "CCSD(T)": -15.1}, "spread_across_methods_in_powers_of_ten": 1.5, "in_ωB97M-V": {"set_by": "the products' parting", "ΔH_kJ_per_mol": 295, "log10_of_the_prefactor_of_exp(−ΔH/RT)_per_s": 17.0}}, "300 °C": {"log10_of_the_rate_per_s": {"ωB97M-V": -9.9, "PBE0-D3(BJ)": -10.4, "r²SCAN-D4": -10.8, "ωB97M(2)": -10.1, "CCSD(T)": -9.5}, "spread_across_methods_in_powers_of_ten": 1.2, "in_ωB97M-V": {"set_by": "the products' parting", "ΔH_kJ_per_mol": 295, "log10_of_the_prefactor_of_exp(−ΔH/RT)_per_s": 16.9}}, "400 °C": {"log10_of_the_rate_per_s": {"ωB97M-V": -5.9, "PBE0-D3(BJ)": -6.3, "r²SCAN-D4": -6.7, "ωB97M(2)": -6.1, "CCSD(T)": -5.6}, "spread_across_methods_in_powers_of_ten": 1.0, "in_ωB97M-V": {"set_by": "the products' parting", "ΔH_kJ_per_mol": 295, "log10_of_the_prefactor_of_exp(−ΔH/RT)_per_s": 16.9}}}, "species": [{"species": "BiCl3", "name": "bismuth trichloride", "formula": "BiCl3", "spin": "singlet", "starts_relaxed": {"by the learned potential": 16, "by DFT, until clearly higher": 3}, "in_PBE0-D3(BJ)": {"bonds_to_the_centre": [{"ligand": "Cl", "count": 3, "distances_Å": {"Bi–Cl": 2.422}, "bond_order": 0.85, "relaxed_force_constant_N_per_m": 201, "ligand's_intrinsic_charge_e": -0.38}], "angles_degrees": {"Cl–Bi–Cl": [98]}, "centre's_charge_e": {"intrinsic": 1.15, "Bader": 1.56}, "dipole_moment_D": 3.77, "highest_filled_level_eV": -8.81, "orbital_gap_eV": 6.51, "zero_point_energy_kJ_per_mol": 8.0, "entropy_at_298_K_J_per_mol_K": 348, "strongest_harmonic_infrared_bands_[cm⁻¹,km/mol]": [[103, 2], [119, 4], [329, 142], [354, 18]], "atoms_Å": "Bi 0.000 0.000 0.000; Cl -1.336 1.530 1.320; Cl 0.137 1.334 -2.018; Cl 2.165 0.573 0.924"}}, {"species": "BiCl2", "name": "bismuth dichloride", "formula": "BiCl2", "spin": "doublet", "⟨S²⟩_in_ωB97M-V": 0.753, "starts_relaxed": {"by the learned potential": 8, "by DFT, until clearly higher": 3}, "in_PBE0-D3(BJ)": {"bonds_to_the_centre": [{"ligand": "Cl", "count": 2, "distances_Å": {"Bi–Cl": 2.427}, "bond_order": 0.91, "relaxed_force_constant_N_per_m": 201, "ligand's_intrinsic_charge_e": -0.38}], "angles_degrees": {"Cl–Bi–Cl": [99]}, "centre's_charge_e": {"intrinsic": 0.76, "Bader": 1.06}, "centre's_intrinsic_spin_population": 0.92, "dipole_moment_D": 3.56, "highest_filled_level_eV": -6.25, "orbital_gap_eV": 2.89, "zero_point_energy_kJ_per_mol": 4.7, "entropy_at_298_K_J_per_mol_K": 319, "strongest_harmonic_infrared_bands_[cm⁻¹,km/mol]": [[106, 2], [327, 71], [347, 27]], "atoms_Å": "Bi 0.000 0.000 0.000; Cl 1.203 -1.969 0.754; Cl -2.207 -0.580 0.827"}}, {"species": "Cl", "name": "chlorine atom", "formula": "Cl", "smiles": "[Cl]", "spin": "doublet", "⟨S²⟩_in_ωB97M-V": 0.752}], "run_times": ["search over shapes, conformers and spins, with the learned potential OrbMol-v2, 2 runs (3 to 4 atoms): 9 to 13 s each on 4 vCPUs (AMD EPYC).", "PBE0-D3(BJ) relaxations and vibrations, in the DFT code, 3 runs (1 to 4 atoms): 5 to 240 s each on 4 vCPUs (AMD EPYC, Intel Xeon).", "single points in four functionals, with PBE0's charges and bond orders, in the DFT code, 3 runs (1 to 4 atoms): 7 to 73 s each on 4 vCPUs (AMD EPYC, Intel Xeon).", "PBE0 single points without and with spin–orbit coupling, in the DFT code, 3 runs (2 to 4 atoms): 3 to 20 s each on 4 vCPUs (AMD EPYC).", "CCSD(T) in a triple-zeta basis, and MP2 in a quadruple-zeta one, in the DFT code, 2 runs (3 to 4 atoms): 22 to 29 s each on 8 vCPUs (AMD EPYC).", "CCSD(T) in a triple-zeta basis, and MP2 in a quadruple-zeta one, in the DFT code (1 atoms): 4 s on 4 vCPUs (AMD EPYC).", "PBE0-D3(BJ) single points of the two unrelaxed fragments, in the DFT code (3 atoms): 6 s on 4 vCPUs (AMD EPYC)."]}